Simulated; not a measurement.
{"formula": "Sr3IrZn3", "space_group": "C2/m", "property": "Mössbauer parameters", "of": {"nucleus": "193Ir"}, "method": {"name": "r²SCAN", "program": "dft", "known_error": "These runs use's own PAW data, which differ from the ground state's."}, "notes": ["Spin–orbit coupling is left out, which can move the gradients at and beside Ir. In our tests it moved some heavy elements' by next to nothing, and Bi's in Bi₂Se₃ by over half."], "values": {"sites": {"Ir": {"isomer_shift_mm_per_s": 1.22, "quadrupole_splitting_mm_per_s": -1.39, "Vzz_1e21_V_per_m2": -8.65, "asymmetry": 0.53, "Vzz_axis": "towards a neighbouring Zn"}}}, "structure": {"cell": {"a": 11.469, "b": 4.392, "c": 15.756, "beta": 107.53}, "sites": [["Sr", "4i", 0.0247, 0, 0.3913], ["Sr", "4i", 0.107, 0, 0.9214], ["Sr", "4i", 0.2563, 0, 0.2464], ["Ir", "4i", 0.2747, 0, 0.6165], ["Zn", "4i", 0.3111, 0, 0.4619], ["Zn", "4i", 0.4033, 0, 0.9194], ["Zn", "4i", 0.4407, 0, 0.7615]], "relaxed_in": "r²SCAN", "starting_structure": "a calculated one from the Alexandria database"}, "ground_state": {"method": "r²SCAN", "program": "dft", "energy_above_hull_meV_per_atom": 20, "magnetic_order": "none"}, "notes_on_the_results": {"notes": ["The parameters are for atoms at rest. Velocities are for the γ ray of 73 keV. The splitting has the sign of eQVzz, for the ground level's tabulated quadrupole moment Q of +751 mb (Stone, IAEA, INDC(NDS)-0833, 2021).", "By Löwdin's projections in the DFT code, Ir's d orbitals hold 8.50 electrons, and dxy + dx²−y² − (dxz + dyz)/2 − dz² is +0.05, with z along the axis of Vzz. These counts move charge from anions to cations, so they compare only between sites with like neighbours, and to about 0.03 electron. A positive imbalance makes Vzz more positive, but uneven p orbitals, which aren't counted, often outweigh it.", "The isomer shift is against Ir metal, from the density at the nucleus by a straight line that is fitted to the measured shifts of 7 sites. So few sites make the known error itself unsure, and five of them are complex ions, which we calculated in salts of our own choice."]}, "run_times": {"this_property": ["r²SCAN single point with electric field gradients (14 atoms, 540 k-points): 54 s on 16 vCPUs (Intel Xeon).", "r²SCAN single point with electric field gradients on a coarser k-mesh as a check (14 atoms, 288 k-points): 2.6 min on 4 vCPUs (Intel Xeon).", "r²SCAN single point (14 atoms, 288 k-points): 23 s on 16 vCPUs (AMD EPYC).", "Together these used 31 vCPU-minutes."]}}